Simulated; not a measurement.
{"formula": "V4O3F9", "space_group": "P1", "property": "orbital make-up of the electronic states", "method": {"name": "r²SCAN+U (U = 1 eV on V), with Löwdin's projections of the states", "program": "our DFT code", "known_error": "In our tests on eleven compounds of Cr to Ni, VASP's U, which acts on other orbitals than our DFT code's, gave the d states 1 to 9 points more of the valence edge, in one made the lowest empty state another band's, and moved the d states' centre up by up to 0.4 eV and the anion's p down by up to 0.6 in the five where those were compared, while another choice of orbitals often changes a share by 10 to 60% of itself."}, "notes": ["Our DFT code projects the states on free atoms' orbitals, made orthogonal by Löwdin's method, and our own script averages over energy, so counts and shares are approximate.", "A shell's centre is the mean energy of the middle 80% of its filled states, over all its element's atoms, and its marks are the means around their 10% and 90% points. Its count includes its share of the bonds, so a formally empty shell has one too.", "What a shell has below the lowest energy that is counted, as in the 2s bands of N, O and F, is left out, so its count can be short.", "Energies are from the valence-band top, and states are counted down to −12 eV. A shell may have gaps between its marks, so its centre is a mean and needn't be a level. Weight in a distant band can pull a mark far out, and the centre too.", "The U lowers the filled states of the shell that it acts on and raises the empty ones, so these figures depend on its size.", "The shares of the highest filled and the lowest empty state are means over any states that are degenerate with them. Those within 0.3 eV can differ, since a flatter band nearby can outweigh that state.", "The rest of the states lies in shells that aren't named, such as most elements' outer s, or in no orbital, as between the atoms. Most metals' empty p shells aren't projected on, so their neighbours' counts and shares take in part of that weight.", "The remaining notes are on the crystal's structure and ground state.", "In our tests on five chlorides and bromides, the gap in r²SCAN with a U was up to 1.5 eV too narrow. We have tested no fluoride, whose gap may be several eV too narrow.", "r²SCAN+U can choose the wrong magnetic order, or give one to a crystal that really has none."], "caution": "The crystal's structure or ground state is in some doubt; see the notes after the results.", "values": {"filled_shells": {"V 3d": {"electrons_per_atom": 2.9, "centre_eV": -3.52, "lower_mark_eV": -6.6, "upper_mark_eV": -0.3}, "O 2p": {"electrons_per_atom": 4.6, "centre_eV": -3.96, "lower_mark_eV": -5.9, "upper_mark_eV": -2.7}, "F 2p": {"electrons_per_atom": 5.6, "centre_eV": -4.93, "lower_mark_eV": -6.7, "upper_mark_eV": -3.4}}, "shares_within_0.3_eV_of_the_valence_band_top_percent": {"V 3d": 80, "F 2p": 14, "O 2p": 4, "the rest": 1}, "shares_within_0.3_eV_of_the_conduction_band_bottom_percent": {"V 3d": 87, "F 2p": 10, "O 2p": 2, "the rest": 1}, "shares_of_the_highest_filled_state_percent": {"V 3d": 78, "F 2p": 16, "O 2p": 5, "the rest": 1}, "shares_of_the_lowest_empty_state_percent": {"V 3d": 88, "F 2p": 9, "O 2p": 2, "the rest": 1}, "other_spins_edge_below_the_valence_band_top_eV": 2.52, "other_spins_edge_above_the_conduction_band_bottom_eV": 1.04, "top_and_bottom_have_opposite_spins": false}, "structure": {"cell": {"a": 5.124, "b": 5.29, "c": 17.064, "alpha": 89.1, "beta": 81.83, "gamma": 61.17}, "sites": [["V", "1a", 0, 0, 0], ["V", "1a", 0.0147, 0.5127, 0.5066], ["V", "1a", 0.2263, 0.4231, 0.1251], ["V", "1a", 0.2473, 0.8662, 0.6316], ["V", "1a", 0.4726, 0.796, 0.2567], ["V", "1a", 0.506, 0.2391, 0.7625], ["V", "1a", 0.7571, 0.6554, 0.8822], ["V", "1a", 0.7851, 0.1598, 0.3807], ["O", "1a", 0.0506, 0.6969, 0.0711], ["O", "1a", 0.114, 0.977, 0.2952], ["O", "1a", 0.1143, 0.6843, 0.5909], ["O", "1a", 0.5434, 0.9726, 0.8187], ["O", "1a", 0.9114, 0.3444, 0.4236], ["O", "1a", 0.9371, 0.8458, 0.9256], ["F", "1a", 0.04, 0.2099, 0.5726], ["F", "1a", 0.0758, 0.4882, 0.7933], ["F", "1a", 0.0825, 0.1756, 0.0905], ["F", "1a", 0.4292, 0.1029, 0.6703], ["F", "1a", 0.4305, 0.2865, 0.4641], ["F", "1a", 0.4376, 0.8015, 0.971], ["F", "1a", 0.4382, 0.5969, 0.1685], ["F", "1a", 0.4778, 0.0837, 0.1876], ["F", "1a", 0.4803, 0.5773, 0.6996], ["F", "1a", 0.543, 0.4531, 0.3153], ["F", "1a", 0.584, 0.23, 0.0436], ["F", "1a", 0.5796, 0.4412, 0.8452], ["F", "1a", 0.597, 0.7368, 0.5487], ["F", "1a", 0.6122, 0.9299, 0.3369], ["F", "1a", 0.9237, 0.5541, 0.2169], ["F", "1a", 0.9345, 0.0623, 0.7208], ["F", "1a", 0.986, 0.8178, 0.441], ["F", "1a", 0.9938, 0.321, 0.9444]], "relaxed_in": "r²SCAN+U (U = 1 eV on V)", "starting_structure": "a calculated one from the Materials Project"}, "ground_state": {"method": "r²SCAN+U", "program": "our DFT code", "energy_above_hull_meV_per_atom": 1, "magnetic_order": "ferromagnetic", "kind_of_order_is_decided_in_this_method": false}, "notes_on_the_results": {"notes": ["The remaining notes are on the crystal's structure and ground state.", "The magnetic order is undecided, since the lowest states are too close to rank with confidence.", "The electrons with a U may settle in several states, and this is the lowest that a search found in this cell."]}, "run_times": {"this_property": ["Our DFT code, r²SCAN+U single point with density of states (32 atoms, 147 k-points, 624-point k-mesh for the density of states, spin-polarised): 14 min on 16 vCPUs (AMD EPYC)."]}}